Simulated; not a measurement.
{"formula": "Ta2Cr3Ge", "space_group": "R-3m", "property": "relaxed structure and formation energy", "method": {"name": "r²SCAN", "program": "dft", "known_error": "On alloys and other crystals with few anions or none in our tests, it missed measured formation enthalpies by 0.05 eV per atom and volumes by 1.5% on average. Its competing phases and elements may have used any of our builds. Put on one zero, their energies agreed within 0.13 meV per atom in nine of ten, but about one magnetic run in fifty ended in another state."}, "notes": ["A learned potential took the relaxation's first steps, and DFT finished it. No distortion of lower symmetry was looked for, except any that an order of spins or orbitals brings, so the crystal may be unstable against one.", "The values with spin–orbit coupling rest on a further run, with no atom moved. All the others leave it out.", "The hull is built from a list of measured and predicted phases of these elements, in the same method. Most of those were relaxed by a learned potential and then loosely by DFT, which in a few left the potential's cell as it was.", "In our tests the cohesive energies of 22 transition metals missed by 0.4 eV per atom on average, and a compound carries its elements' errors in proportion.", "The states at the Fermi level are averaged over about 0.1 eV.", "The formation energy is relative to bcc Ta, antiferromagnetic bcc Cr and diamond Ge.", "r²SCAN puts the magnetic metals Cr, Fe and Co too low in energy beside many of their compounds, so one that has been made can seem unstable, most of all where that element is among its competing phases. In our tests, the formation energies of CoSb, Co₂P, Zr₂Co, HfCo₂, FeGe, FeSi and Cr₃Si lay about 0.1 to 0.2 eV per atom above measured ones, but those of Pt's alloys with Cr or Fe (CrPt₃, FePt, FePt₃ and Fe₃Pt) lay about as far below."], "structure": {"cell": {"a": 4.844, "c": 12.321}, "sites": [["Ta", "6c", 0, 0, 0.378], ["Cr", "9d", 0.5, 0, 0.5], ["Ge", "3a", 0, 0, 0]], "relaxed_in": "r²SCAN", "before_relaxation": {"source": "a calculated one from the Alexandria database", "space_group": "R-3m", "cell": {"a": 4.876, "c": 12.373}, "sites": [["Ta", "6c", 0, 0, 0.3778], ["Cr", "9d", 0.5, 0, 0.5], ["Ge", "3a", 0, 0, 0]]}}, "values": {"formation_energy_eV_per_atom": -0.13, "energy_above_hull_meV_per_atom": 64, "cohesive_energy_eV_per_atom": 5.17, "band_gap_eV": 0.0, "states_at_fermi_level_per_eV_per_atom": 0.3, "unenhanced_sommerfeld_coefficient_mJ_per_K2_per_mol_of_atoms": 0.7, "density_g_per_cm3": 11.75, "volume_Å3_per_atom": 13.91, "magnetic_order": "none", "formation_energy_with_spin_orbit_eV_per_atom": -0.134, "band_gap_with_spin_orbit_eV": 0.0, "states_at_fermi_level_with_spin_orbit_per_eV_per_atom": 0.31, "dimensions_of_bonding": 3, "is_polar": false, "nearest_neighbours_Å": {"Cr–Cr": 2.42, "Cr–Ge": 2.48, "Ta–Ge": 2.85}, "neighbours": {"Ta": "3 Ge at 2.85 Å, 9 Cr (6 at 2.85 and 3 at 2.96 Å) and 4 Ta at 3.01 Å", "Cr": "4 Cr at 2.42 Å, 2 Ge at 2.48 Å and 6 Ta (4 at 2.85 and 2 at 2.96 Å) [icosahedron]", "Ge": "6 Cr at 2.48 Å and 6 Ta at 2.85 Å [icosahedron]"}, "lowest_mixture_of_other_formulas": [{"formula": "Cr", "share_of_atoms": 0.5}, {"formula": "Ta5Ge3", "space_group": "I4/mcm", "share_of_atoms": 0.333, "formation_energy_eV_per_atom": -0.418, "structure_is_from": "our own calculations"}, {"formula": "Ta3Ge", "space_group": "P4_2/n", "share_of_atoms": 0.167, "formation_energy_eV_per_atom": -0.329, "structure_is_from": "the Materials Project"}], "energy_above_that_mixture_meV_per_atom": 64}, "notes_on_the_results": {"notes": ["Another structure of this formula, one built by analogy with a form of Ta₂V₃Ge, in space group P6_3/mmc, lies 31 meV per atom below the crystal. That structure has a formation energy of −0.161 eV per atom and 13.9 Å³ per atom, and is listed with 12 atoms in its primitive cell. On its own mesh of k-points, that structure's gap is zero in r²SCAN.", "No lower state came from starting with parallel or opposed spins.", "It has no gap, as the valence and conduction bands overlap, by at least 0.64 eV.", "With spin–orbit coupling it has no gap, as the valence and conduction bands overlap by at least 0.78 eV. Without it there is none, as they overlap by at least 0.64 eV. The two overlaps come from different k-points, so a change in them needn't all be the coupling's."]}, "run_times": {"relaxation_and_ground_state": ["The learned potential PET-OMat, first guess at the structure, which DFT may not use (6 atoms): 8 s on 4 vCPUs (Intel Xeon).", "r²SCAN single point, 13 runs: from 7 s (6 atoms, 432 k-points, light settings) to 40 s (12 atoms, 256 k-points, spin-polarised, light settings) on 4 vCPUs (Intel Xeon), summing to 4.3 min.", "r²SCAN single point, 7 runs (12 atoms, spin-polarised, light settings): from 10 s (196 k-points) to 36 s (256 k-points) on 16 vCPUs, summing to 2.8 min.", "r²SCAN relaxation (6 atoms, 448 k-points, 5 steps): 12 s on 4 vCPUs (Intel Xeon).", "r²SCAN relaxation, 2 runs (6 atoms, 432 k-points, spin-polarised, 8 steps): 16 to 28 s each on 16 vCPUs.", "r²SCAN single point with band energies, 3 runs (6 atoms, 8×8×8 k-mesh): from 13 s (bands at 288 k-points) to 16 s (bands at 7 k-points) on 4 vCPUs (Intel Xeon), summing to 43 s.", "r²SCAN single point with band energies (6 atoms, 8×8×8 k-mesh, bands at 909 k-points): 19 s on 16 vCPUs (Intel Xeon).", "r²SCAN single point with density of states (6 atoms, 6×6×6 k-mesh, 12×12×12 k-mesh for the density of states): 13 s on 4 vCPUs (Intel Xeon).", "r²SCAN+SOC single point with density of states (6 atoms, 6×6×6 k-mesh, 12×12×12 k-mesh for the density of states): 23 s on 16 vCPUs (Intel Xeon).", "r²SCAN+SOC single point with band energies (6 atoms, 6×6×6 k-mesh, bands at 11 k-points): 24 s on 4 vCPUs (Intel Xeon).", "Together these used 91 vCPU-minutes."]}}